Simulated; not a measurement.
{"formula": "GdMn4Al8", "space_group": "I4/mmm", "property": "plasma frequency and Fermi velocity", "method": {"name": "r²SCAN", "program": "The DFT code and BoltzTraP2 26.3.1", "known_error": "In our tests on 28 metals, its plasma frequencies missed the measured ones by 13% in the median and were mostly too high, most of all in the magnets Fe and FeSn, at 1.7 and 2.6 times the measured."}, "notes": ["BoltzTraP2 interpolated the bands from 265 irreducible k-points. The sums over the Fermi surface are at 300 K, without spin–orbit coupling. The plasma frequency is Drude's, unscreened. All electrons are taken to have one mean free path λ, which isn't calculated. Correlations that make electrons heavier are left out.", "These are the figures of the magnetic order that is given, and can change much with that order.", "The remaining notes are on the crystal's structure and ground state.", "r²SCAN can give a metal moments that are too large, or that the real one lacks, and can choose the wrong order."], "caution": "The crystal's structure or ground state is in some doubt; see the notes after the results.", "values": {"plasma_frequency_eV": 3.7, "rms_fermi_velocity_1e5_m_per_s": 4.31, "resistivity_times_mean_free_path_1e-16_ohm_m2": 18.2, "lowest_plasma_frequency_eV": 3.51, "highest_plasma_frequency_eV": 3.79, "resistivity_times_mean_free_path_along_best_axis_1e-16_ohm_m2": 18.1, "resistivity_times_mean_free_path_along_worst_axis_1e-16_ohm_m2": 18.3, "spin_polarisation_of_current_percent": 27}, "structure": {"cell": {"a": 8.843, "c": 5.224}, "sites": [["Gd", "2a", 0, 0, 0], ["Mn", "8f", 0.25, 0.25, 0.25], ["Al", "8i", 0.3428, 0, 0], ["Al", "8j", 0.2745, 0.5, 0]], "relaxed_in": "r²SCAN", "starting_structure": "a calculated one from the Open Quantum Materials Database"}, "ground_state": {"method": "r²SCAN", "program": "dft", "energy_above_hull_meV_per_atom": 0, "magnetic_order": "ferrimagnetic", "kind_of_order_is_decided_in_this_method": false}, "notes_on_the_results": {"notes": ["The plasma frequency is 3.79 eV in the ab plane and 3.51 along c, with a root mean square of 3.70.", "The resistivity times λ is 18.1 × 10⁻¹⁶ Ω m² in the ab plane and 18.3 along c, with a harmonic mean of 18.2.", "The mean plasma frequency is 2.95 eV for the majority spin and 2.24 eV for the minority spin, which add in squares. In these sums the two spins have 0.13 and 0.31 states per eV and atom, with root-mean-square velocities of 6.36 and 3.10 × 10⁵ m/s. With one relaxation time, the current's spin polarisation is 27%, in favour of the majority spin.", "The remaining notes are on the crystal's structure and ground state.", "The magnetic order is undecided, since the lowest states are too close to rank with confidence."]}, "run_times": {"this_property": ["r²SCAN single point with band energies, 5 runs (13 atoms, 500 k-points, spin-polarised): from 18 s (bands at 46 k-points) to 30 s (bands at 320 k-points) on 16 vCPUs (AMD EPYC), summing to 1.9 min.", "BoltzTraP2, band interpolation and Boltzmann transport, 3 runs (13 atoms): from 8 s (13 bands, 46 irreducible k-points) to 11 s (14 bands, 265 irreducible k-points) on 4 vCPUs (AMD EPYC), summing to 28 s.", "Together these used 33 vCPU-minutes."]}}